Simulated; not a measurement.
{"formula": "Na2PbPuS4", "space_group": "P2/m", "property": "magnetic ordering temperature, exchange couplings and magnons", "method": {"name": "r²SCAN fit to collinear orders' energies, with a classical Monte Carlo", "program": "The DFT code and UppASD 6.0.2", "known_error": "Our tests had too few crystals with such spins to give its error."}, "notes": ["The couplings are from the energies of collinear orders, with the relaxed crystal held. 20 runs were made, in cells of up to 32 atoms. The k-meshes have 24 to 60 points.", "The Curie–Weiss temperature is much rougher than an ordering temperature, and can have the wrong sign where couplings compete.", "With the same couplings, quantum spins S would have mean-field and Curie–Weiss temperatures (S + 1)/S times as large as these classical ones.", "The remaining notes are on the crystal's structure and ground state.", "A partly filled 5f shell has several states in r²SCAN, and a calculation can end in one that is up to 0.1 eV per atom above the lowest, with another gap and another ranking of the magnetic orders.", "r²SCAN puts the filled 5f levels of plutonium too high and the empty ones too low, so the real gap may be much wider than r²SCAN's.", "r²SCAN can choose the wrong magnetic order, or give one to a crystal that really has none."], "caution": "Some of these results are doubtful; see the notes after them.", "structure": {"cell": {"a": 6.971, "b": 4.098, "c": 7.187, "beta": 109.56}, "sites": [["Na", "1a", 0, 0, 0], ["Na", "1f", 0, 0.5, 0.5], ["Pb", "1e", 0.5, 0.5, 0], ["Pu", "1g", 0.5, 0, 0.5], ["S", "2m", 0.266, 0, 0.7272], ["S", "2n", 0.2714, 0.5, 0.2752]], "relaxed_in": "r²SCAN", "starting_structure": "a calculated one from the Alexandria database"}, "values": {"neel_temperature_K": null}, "ground_state": {"method": "r²SCAN", "program": "dft", "energy_above_hull_meV_per_atom": 20, "magnetic_order": "antiferromagnetic"}, "notes_on_the_results": {"notes": ["Because of the f moments of Pu, none of the figures below is given as a value.", "They are fitted to E = −Σ J e·e over pairs of unit vectors, so a positive J favours parallel spins. There are 7 couplings, out to 8.3 Å, which take in those of longer bonds. The fit misses the energies by 0.09 meV per spin, where those energies span 3.0 meV per spin. So large a misfit could hide weak couplings that matter, so the results are rough. The spins are Pu 4.0 μB, by the orders' net moments. Spin–orbit coupling is left out, and the functional describes the f moments of Pu badly, so what follows may be far from the truth.", "The chief couplings in meV, each with the first atom's number of such neighbours and how their spins lie: Pu–Pu +0.54 (2 at 4.10 Å, parallel), +0.20 (2 at 6.97 Å, parallel), −0.68 (2 at 7.19 Å, opposed), +0.09 (4 at 8.09 Å, parallel), −0.08 (2 at 8.17 Å, opposed), +0.33 (2 at 8.20 Å, parallel), +0.09 (4 at 8.27 Å, opposed).", "All of one atom's couplings add up to: Pu +3.66 meV. In such a sum each counts as positive where it favours this order. In the model, parallel spins lie 1.2 meV per spin above this order, with the structure held.", "In the model this order is stable against every small turn, so no spiral, canting or other order lies lower.", "In a classical Monte Carlo (UppASD) it orders at 11 K, against 14 K in mean field. The Curie–Weiss temperature is +5.2 K for these classical spins.", "Magnons, by UppASD's linear spin-wave theory without anisotropy: their band is 2.4 meV wide, and long waves travel at 0.65 km/s in the fastest direction and 0.51 in the slowest.", "The remaining notes are on the crystal's structure and ground state.", "The ground state's moments on plutonium are the spins alone, without the orbital moments that spin–orbit coupling brings. The real moments on plutonium, and their order, may be quite different, or they may vanish."]}, "run_times": {"this_property": ["r²SCAN single point, 20 runs (spin-polarised): from 22 s (16 atoms, 48 k-points) to 97 s (32 atoms, 36 k-points) on 16 vCPUs (Intel Xeon), summing to 16 min.", "UppASD, classical Heisenberg Monte Carlo temperature scan with the model's ground state and spin waves (2 spins and 18 couplings per cell, supercells of some thousands of spins): 29 s on 16 vCPUs (AMD EPYC).", "Together these used 4.4 vCPU-hours."]}}